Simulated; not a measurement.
{"formula": "CdAlSbTe", "space_group": "R3m", "property": "second-order optical susceptibility", "method": {"name": "r²SCAN perturbation theory to third order, for the electrons at low frequency with the ions held, on the structure from r²SCAN+rVV10", "program": "The DFT code, with our own scripts for the figures over directions", "known_error": "In our tests on CdTe, ZnGeP₂, GaAs and ZnO, whose gaps in r²SCAN are under 1.5 eV, the largest entries were 1.2, 1.2, 1.35 and 3.2 times those measured with infrared light (ZnO's by Zu et al., arXiv:2304.14532), and a smaller entry was far rougher."}, "notes": ["The response has local fields but no excitons, and keeps r²SCAN's own gap, which is about 1.5 eV on its k-mesh, though a mesh can miss the band edges.", "d is half of χ⁽²⁾, in Voigt's notation with x along a and z along c. Symmetry, and Kleinman's at low frequency, gives the entries that aren't listed, and all change sign in the inverted crystal.", "A powder's d is Kurtz and Perry's root mean square over orientations, which ignores phase matching. The largest d is a size, without its sign.", "The values leave out spin–orbit coupling.", "The remaining notes are on the crystal's structure and ground state.", "The gap in r²SCAN+rVV10 is typically 20 to 30% too narrow, by our tests.", "With spin–orbit coupling a gap in r²SCAN+rVV10 is usually too narrow, so it needn't be nearer the real one than the gap without."], "values": {"powder_d_pm_per_V": 57.9, "largest_d_with_pump_and_harmonic_polarised_alike_pm_per_V": 86.7, "light_polarised_for_that_d": "along c", "d_pm_per_V": {"d33": 86.7, "d22": -52.0, "d31": -40.5}, "refractive_indices_for_light_polarised": {"across c": 2.973, "along c": 3.034}, "miller_ratio_pm_per_V": 0.115}, "structure": {"cell": {"a": 4.44, "c": 22.177}, "sites": [["Cd", "3a", 0, 0, 0], ["Al", "3a", 0, 0, 0.4946], ["Sb", "3a", 0, 0, 0.1249], ["Te", "3a", 0, 0, 0.614]], "relaxed_in": "r²SCAN+rVV10", "starting_structure": "a calculated one from the Materials Project"}, "ground_state": {"method": "r²SCAN+rVV10", "program": "dft", "energy_above_hull_meV_per_atom": 15, "magnetic_order": "none"}, "notes_on_the_results": {"notes": ["Miller's ratio is the powder's d over the cube of the mean linear susceptibility. The run bounds its own numerical error at 0.04 pm/V in an entry of d."]}, "run_times": {"this_property": ["r²SCAN DFPT Raman tensors and χ⁽²⁾ with their ground state (4 atoms, 5×5×5 k-mesh, 12×12×12 k-mesh for the density and further k-points of its own for the field's response): 5.7 min on 16 vCPUs (AMD EPYC)."]}}